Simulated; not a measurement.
{"formula": "Y2S3", "space_group": "P2_1/m", "property": "relaxed structure and ground state", "method": {"name": "LAK", "program": "VASP 6.6.1", "in_general": "The crystal is relaxed with density functional theory in VASP, a plane-wave PAW code, using LAK, a meta-GGA functional, with spin. DFT starts from a learned potential's guess (PET-MAD or PET-OMat) where that lies near the starting structure, and from the starting structure too where the guess goes far. A few collinear magnetic orders are tried wherever a moment survives, and the relaxation keeps the starting symmetry unless such an order lowers it. All this is at 0 K, for perfectly ordered crystals, without zero-point energy, spin–orbit coupling, a Hubbard U or long-range dispersion forces. VASP gives the energies, forces and stresses, and our own optimiser moves the atoms and the cell, with the stress corrected for the finite cutoff."}, "structure": {"cell": {"a": 10.267, "b": 4.072, "c": 17.856, "beta": 98.63}, "sites": [["Y", "2e", 0.0108, 0.25, 0.1006], ["Y", "2e", 0.3119, 0.25, 0.4805], ["Y", "2e", 0.3137, 0.25, 0.7795], ["Y", "2e", 0.3753, 0.25, 0.07], ["Y", "2e", 0.6715, 0.25, 0.7182], ["Y", "2e", 0.9518, 0.25, 0.3854], ["S", "2e", 0.1327, 0.25, 0.9697], ["S", "2e", 0.1817, 0.25, 0.3195], ["S", "2e", 0.2291, 0.25, 0.6281], ["S", "2e", 0.4495, 0.25, 0.9247], ["S", "2e", 0.4914, 0.25, 0.2319], ["S", "2e", 0.5496, 0.25, 0.5758], ["S", "2e", 0.7919, 0.25, 0.8674], ["S", "2e", 0.8602, 0.25, 0.2164], ["S", "2e", 0.8834, 0.25, 0.5317]], "relaxed_in": "LAK", "starting_structure": "a measured one from the Crystallography Open Database", "before_relaxation": {"space_group": "P2_1/m", "cell": {"a": 10.174, "b": 4.011, "c": 17.523, "beta": 98.6}, "sites": [["Y", "2e", 0.0132, 0.25, 0.102], ["Y", "2e", 0.3111, 0.25, 0.4797], ["Y", "2e", 0.3131, 0.25, 0.7798], ["Y", "2e", 0.375, 0.25, 0.0699], ["Y", "2e", 0.6711, 0.25, 0.719], ["Y", "2e", 0.9507, 0.25, 0.3847], ["S", "2e", 0.1337, 0.25, 0.9683], ["S", "2e", 0.1794, 0.25, 0.3155], ["S", "2e", 0.2326, 0.25, 0.6269], ["S", "2e", 0.4486, 0.25, 0.9243], ["S", "2e", 0.4923, 0.25, 0.232], ["S", "2e", 0.5495, 0.25, 0.5758], ["S", "2e", 0.7891, 0.25, 0.8698], ["S", "2e", 0.8629, 0.25, 0.2183], ["S", "2e", 0.8847, 0.25, 0.5333]]}}, "values": {"volume_Å3_per_atom": 24.6, "density_g_per_cm3": 3.7, "formation_energy_eV_per_atom": -2.375, "band_gap_eV": 2.18, "least_direct_gap_eV": 2.18, "magnetic_order": "none"}, "measured": ["Measured at 293 K: a = 10.174 Å, b = 4.011 Å, c = 17.523 Å and β = 98.60° (European Journal of Solid State and Inorganic Chemistry 29, 1015, 1992; COD 4030479). The relaxed volume is 4.4% larger. In the measured cell, the relaxed fractional coordinates put every atom within 0.07 Å of its measured place."], "notes_on_the_results": {"notes": ["Relaxed Y₂S₃: space group P2_1/m, 30 atoms in the primitive cell, 24.60 Å³ per atom, 3.70 g/cm³", "Neighbours: Y1 and Y3 have 6 S at 2.71 to 2.88 Å [YS₆ octahedron, angles 77 to 108°]. Y2, Y4 and Y6 have 7 S at 2.71 to 3.02 Å. Y5 has 6 S at 2.66 to 2.86 Å [YS₆ octahedron, angles 84 to 99°]. S1, S2 and S3 have 4 Y at 2.68 to 2.98 Å. S4 and S6 have 4 Y at 2.66 to 2.81 Å. S5 and S7 have 5 Y at 2.76 to 2.99 Å. S8 has 4 Y (2 at 2.72, 1 at 2.76 and 1 at 3.02 Å). S9 has 5 Y (1 at 2.80, 2 at 2.84 and 2 at 2.91 Å). The shortest Y–Y distance is 3.83 Å.", "Formation energy: −2.375 eV per atom, from hcp Y (space group P6_3/mmc, ferromagnetic in LAK, unlike the real metal) and orthorhombic S₈ (space group Fddd).", "Magnetism: no moments survive from a start with parallel spins.", "Band gap (LAK): 2.18 eV, direct, at Γ."]}, "run_times": {"this_calculation": ["VASP, LAK single point, 2 runs (30 atoms): 4.6 min (30 k-points) and 8.5 min (8 k-points, spin-polarised, light settings) on 16 vCPUs.", "The learned potential PET-OMat, finite-difference Hessian to precondition DFT's relaxation (30 atoms): 19 s on 4 vCPUs (Intel Xeon).", "VASP, LAK relaxation (30 atoms, 8 k-points, 3 steps): 11 min on 16 vCPUs (AMD EPYC).", "VASP, LAK single point with band energies (30 atoms, 16 k-points, bands at 57 k-points): 22 min on 16 vCPUs (AMD EPYC).", "Together these used 12 vCPU-hours."]}}